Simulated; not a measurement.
{"material": "amorphous Al₀.₆B₀.₄O₁.₀₉N₀.₂₇ on 4H-SiC", "family": "amorphous insulators on GaN and silicon carbide", "design": {"channel": "4H-SiC", "host": "Al", "guest": "B", "share": 0.4, "nitrogen": 0.2}, "what": "one cell of amorphous Al₀.₆B₀.₄O₁.₀₉N₀.₂₇", "formula": "Al33B22N15O60", "method": "Quenched from the melt with the learned potential PET-MAD, which also gave the vibrations, and relaxed with its cell in r²SCAN (our DFT code). The gap with vibrations is from one snapshot, so its difference from the gap at rest is noisy. A gap is at Γ. It passes over one filled level for every 20 anions, and up to as many empty ones that are spread over fewer than ten atoms. The optical permittivity is from r²SCAN in VASP.", "check_against_measurements": {"summary": "Barriers for holes were compared with 18 photoemission values from three groups, mostly of simple oxides on GaN. A change of insulator within one group's values was 0.63 eV off, against 1.03 eV for predicting no change, but among the metal oxides alone it was hardly better than predicting no change. Barriers for electrons failed the same check (1.6 eV off, no better than no change), and oxynitrides, the interface's own dipole and the other properties are unchecked.", "properties": {"barrier for holes": {"bar": "missed, with an error in a change of 0.63 eV, where 0.5 was allowed and predicting no change gives 1.03", "least_change_taken_as_resolved": "0.65 eV"}}, "failed": {"barrier for electrons": "an error in a change of 1.63 eV, against a bar of 0.50 and 1.60 for predicting no change"}}, "known_limit": "Against 12 measured cases on GaN and SiC, ten of this method's conduction edges were within about 0.8 eV, as often high as low. MgO's was about 3 eV too low, and that of an oxide of Al and Ti 1.5 eV too high. So a change in the barrier for electrons between insulators was no better than predicting none.", "caveats": ["By our own rule, a cell is partly crystallised if its cations' strongest Bragg peak is over half a perfect crystal's. Glassy ones have 0.15 to 0.4 of it, and some lie between.", "The hybrid's gaps of these glasses can miss those of real films by about 2 eV either way. Silica's is 9.9 eV against a measured 8.9 (Afanas'ev and Stesmans, 2000), and MgO's barriers on GaN are 2.3 eV for holes and 0.1 for electrons, against a measured 1.2 and 2.8 (Supardan and colleagues, 2019)."], "quench_ps": 13.8, "partly_crystallised": false, "density_g_cm3": 2.355, "optical_permittivity_zz": 2.558, "gap_ev": {"r2scan": 4.58, "hse06": 5.583, "dielectric_dependent_pbe0": 7.61, "dielectric_dependent_pbe0_with_vibrations": 7.369}, "cations": {"Al": {"anions_around": 4.242, "median_bond_angstrom": 1.81}, "B": {"anions_around": 2.682, "median_bond_angstrom": 1.377}}, "largest_force_left_ev_angstrom": 0.05, "structure_from_learned_potential": {"lattice_angstrom": [[11.766, 0.0, 0.0], [0.0, 11.766, 0.0], [0.0, 0.0, 11.766]], "sites_fractional": [["O", 0.8114, 0.6687, 0.8289], ["O", 0.4279, 0.8883, 0.0565], ["O", 0.9156, 0.0891, 0.9312], ["O", 0.0287, 0.0575, 0.1242], ["Al", 0.8936, 0.9397, 0.9116], ["O", 0.6125, 0.7081, 0.7604], ["O", 0.2193, 0.2725, 0.1477], ["B", 0.8524, 0.1174, 0.6393], ["O", 0.6455, 0.9741, 0.0982], ["Al", 0.1461, 0.8048, 0.8835], ["B", 0.1866, 0.6855, 0.671], ["B", 0.2688, 0.4663, 0.2977], ["B", 0.6848, 0.443, 0.2544], ["Al", 0.5412, 0.9725, 0.9941], ["Al", 0.3662, 0.7506, 0.016], ["Al", 0.4874, 0.2559, 0.9817], ["N", 0.8307, 0.2051, 0.7067], ["O", 0.1023, 0.1823, 0.7005], ["Al", 0.4865, 0.3952, 0.3829], ["Al", 0.1058, 0.6276, 0.0197], ["O", 0.1639, 0.4545, 0.2764], ["O", 0.2332, 0.9349, 0.1606], ["O", 0.798, 0.9138, 0.4205], ["O", 0.4191, 0.6212, 0.082], ["Al", 0.1252, 0.3826, 0.141], ["B", 0.2659, 0.1784, 0.1085], ["O", 0.0477, 0.6725, 0.8861], ["B", 0.0937, 0.4946, 0.6816], ["O", 0.6251, 0.2947, 0.9202], ["O", 0.847, 0.8516, 0.1963], ["O", 0.6658, 0.1005, 0.8425], ["Al", 0.718, 0.798, 0.8424], ["O", 0.725, 0.813, 0.5768], ["O", 0.8112, 0.9098, 0.7821], ["B", 0.2022, 0.1292, 0.6898], ["Al", 0.1249, 0.6983, 0.4264], ["O", 0.4487, 0.3908, 0.5218], ["B", 0.7618, 0.4868, 0.1139], ["N", 0.9811, 0.5486, 0.6711], ["O", 0.1986, 0.7684, 0.7489], ["Al", 0.9271, 0.163, 0.0766], ["Al", 0.342, 0.4941, 0.0233], ["O", 0.4363, 0.7574, 0.8771], ["O", 0.1851, 0.4933, 0.0499], ["N", 0.645, 0.4921, 0.1504], ["O", 0.2199, 0.7289, 0.0029], ["Al", 0.3162, 0.0486, 0.8979], ["O", 0.5316, 0.0772, 0.7075], ["B", 0.7016, 0.8775, 0.4753], ["N", 0.3645, 0.1304, 0.1708], ["N", 0.8685, 0.0245, 0.5753], ["O", 0.6209, 0.0631, 0.3086], ["B", 0.6957, 0.252, 0.0023], ["O", 0.4557, 0.9447, 0.2919], ["B", 0.8997, 0.3657, 0.1854], ["O", 0.2243, 0.9348, 0.9245], ["O", 0.6282, 0.7375, 0.1059], ["Al", 0.5348, 0.4434, 0.6233], ["N", 0.6362, 0.4284, 0.3614], ["N", 0.8302, 0.4265, 0.5566], ["Al", 0.8849, 0.2177, 0.8554], ["Al", 0.9517, 0.6719, 0.7686], ["B", 0.215, 0.0104, 0.4999], ["O", 0.3606, 0.5528, 0.8891], ["O", 0.1694, 0.7117, 0.5594], ["O", 0.6045, 0.571, 0.9303], ["O", 0.7865, 0.4269, 0.8035], ["Al", 0.1812, 0.8787, 0.2869], ["Al", 0.6829, 0.0945, 0.1808], ["O", 0.6221, 0.326, 0.6736], ["N", 0.8092, 0.4254, 0.2172], ["Al", 0.6185, 0.7001, 0.6129], ["B", 0.4123, 0.1974, 0.2483], ["N", 0.5912, 0.9005, 0.4387], ["O", 0.4551, 0.0955, 0.9634], ["O", 0.0393, 0.8797, 0.2547], ["B", 0.0704, 0.2891, 0.7428], ["B", 0.4966, 0.8653, 0.5151], ["O", 0.6332, 0.2093, 0.0935], ["Al", 0.7212, 0.4958, 0.4689], ["Al", 0.5894, 0.2194, 0.7766], ["Al", 0.7272, 0.8416, 0.1075], ["N", 0.9855, 0.3102, 0.1381], ["O", 0.4096, 0.3642, 0.0408], ["O", 0.9353, 0.0484, 0.3723], ["O", 0.0157, 0.6558, 0.1295], ["B", 0.4652, 0.8617, 0.8285], ["O", 0.9571, 0.7822, 0.6705], ["O", 0.3835, 0.9312, 0.787], ["O", 0.2287, 0.1186, 0.0141], ["Al", 0.3861, 0.023, 0.665], ["Al", 0.8551, 0.8792, 0.644], ["O", 0.0094, 0.2957, 0.84], ["Al", 0.5727, 0.6064, 0.0786], ["B", 0.8817, 0.6548, 0.4042], ["O", 0.8301, 0.0963, 0.1737], ["N", 0.2345, 0.0511, 0.6022], ["O", 0.2832, 0.35, 0.7722], ["B", 0.3426, 0.2558, 0.7866], ["O", 0.6322, 0.553, 0.5764], ["B", 0.5951, 0.0246, 0.7937], ["N", 0.5776, 0.9115, 0.8484], ["O", 0.2155, 0.7432, 0.3247], ["N", 0.9821, 0.685, 0.3703], ["O", 0.4581, 0.5289, 0.7152], ["O", 0.8164, 0.5201, 0.0219], ["O", 0.4214, 0.9456, 0.5451], ["O", 0.0924, 0.3773, 0.6714], ["O", 0.4575, 0.2621, 0.3181], ["Al", 0.9661, 0.7545, 0.2218], ["Al", 0.9344, 0.9897, 0.2317], ["Al", 0.4997, 0.6196, 0.8321], ["O", 0.8108, 0.2521, 0.9912], ["Al", 0.1343, 0.9847, 0.0407], ["N", 0.1918, 0.5613, 0.6976], ["O", 0.2011, 0.975, 0.4006], ["O", 0.3735, 0.4771, 0.3139], ["O", 0.453, 0.2654, 0.8262], ["O", 0.0302, 0.8921, 0.9531], ["N", 0.3013, 0.141, 0.7672], ["O", 0.497, 0.7592, 0.5592], ["O", 0.78, 0.6272, 0.4235], ["Al", 0.753, 0.5406, 0.8887], ["Al", 0.3144, 0.4939, 0.7595], ["O", 0.7868, 0.8499, 0.9726], ["B", 0.8702, 0.003, 0.451], ["Al", 0.7722, 0.3497, 0.6816], ["B", 0.5561, 0.9729, 0.3429], ["Al", 0.3767, 0.9723, 0.1735], ["B", 0.9063, 0.4894, 0.6109]]}, "structure_after_r2scan": {"lattice_angstrom": [[11.874, -0.004, -0.42], [-0.004, 11.166, -0.244], [-0.42, -0.244, 12.246]], "sites_fractional": [["O", 0.8032, 0.6435, 0.8285], ["O", 0.4262, 0.884, 0.0566], ["O", 0.8994, 0.0959, 0.9401], ["O", 0.0229, 0.0574, 0.1272], ["Al", 0.8897, 0.9413, 0.9106], ["O", 0.6046, 0.7084, 0.7567], ["O", 0.2252, 0.2844, 0.1734], ["B", 0.8568, 0.1003, 0.6423], ["O", 0.65, 0.9756, 0.0891], ["Al", 0.1402, 0.8069, 0.8791], ["B", 0.172, 0.6919, 0.6652], ["B", 0.2899, 0.5038, 0.2862], ["B", 0.6981, 0.4611, 0.2532], ["Al", 0.5333, 0.9664, 0.995], ["Al", 0.3676, 0.7466, 0.0006], ["Al", 0.4862, 0.2551, 0.9878], ["N", 0.8293, 0.1856, 0.7129], ["O", 0.0932, 0.1898, 0.7117], ["Al", 0.5058, 0.4169, 0.3652], ["Al", 0.1072, 0.627, 0.0129], ["O", 0.1839, 0.4949, 0.2674], ["O", 0.2289, 0.9344, 0.1604], ["O", 0.7887, 0.8919, 0.4215], ["O", 0.4213, 0.613, 0.0606], ["Al", 0.132, 0.3984, 0.146], ["B", 0.2657, 0.1902, 0.121], ["O", 0.0419, 0.6661, 0.8846], ["B", 0.1082, 0.4885, 0.7216], ["O", 0.6176, 0.3065, 0.9363], ["O", 0.8525, 0.8484, 0.1888], ["O", 0.6589, 0.1098, 0.8447], ["Al", 0.7171, 0.7877, 0.8402], ["O", 0.7109, 0.8098, 0.576], ["O", 0.8091, 0.8981, 0.7812], ["B", 0.1942, 0.137, 0.6958], ["Al", 0.1334, 0.7072, 0.4218], ["O", 0.4657, 0.3915, 0.4914], ["B", 0.7657, 0.4926, 0.1165], ["N", 0.9865, 0.5059, 0.6992], ["O", 0.1665, 0.7804, 0.7432], ["Al", 0.9204, 0.1693, 0.0828], ["Al", 0.3357, 0.4847, 0.0035], ["O", 0.4332, 0.7466, 0.8723], ["O", 0.1867, 0.4895, 0.0405], ["N", 0.6507, 0.4914, 0.146], ["O", 0.2224, 0.7242, 0.9878], ["Al", 0.2983, 0.0733, 0.9148], ["O", 0.5133, 0.0805, 0.7174], ["B", 0.6931, 0.8698, 0.4748], ["N", 0.3665, 0.1307, 0.1694], ["N", 0.8748, 0.0042, 0.5758], ["O", 0.6237, 0.0548, 0.2987], ["B", 0.6899, 0.2611, 0.017], ["O", 0.4534, 0.9381, 0.2863], ["B", 0.9116, 0.3854, 0.1928], ["O", 0.2266, 0.9406, 0.9274], ["O", 0.63, 0.7365, 0.0826], ["Al", 0.5289, 0.4415, 0.6106], ["N", 0.6538, 0.4535, 0.3545], ["N", 0.8204, 0.4075, 0.5732], ["Al", 0.8639, 0.2327, 0.8657], ["Al", 0.9398, 0.6484, 0.7739], ["B", 0.2155, 0.0424, 0.4951], ["O", 0.3653, 0.5183, 0.8695], ["O", 0.1589, 0.7152, 0.5566], ["O", 0.6041, 0.5561, 0.9191], ["O", 0.7898, 0.3833, 0.8229], ["Al", 0.1873, 0.8981, 0.2911], ["Al", 0.6847, 0.0966, 0.1828], ["O", 0.6113, 0.3287, 0.6836], ["N", 0.8231, 0.4499, 0.2226], ["Al", 0.6025, 0.7034, 0.6133], ["B", 0.4275, 0.206, 0.2362], ["N", 0.5848, 0.9044, 0.437], ["O", 0.4452, 0.0961, 0.9685], ["O", 0.0445, 0.8851, 0.2623], ["B", 0.0771, 0.2853, 0.7885], ["B", 0.4889, 0.8747, 0.5035], ["O", 0.6283, 0.2141, 0.0981], ["Al", 0.7306, 0.5001, 0.4806], ["Al", 0.5785, 0.2332, 0.7905], ["Al", 0.734, 0.8401, 0.0943], ["N", 0.9917, 0.3254, 0.1444], ["O", 0.3966, 0.3535, 0.0456], ["O", 0.9236, 0.0349, 0.3798], ["O", 0.0303, 0.6593, 0.1224], ["B", 0.4594, 0.8509, 0.8142], ["O", 0.9331, 0.7447, 0.668], ["O", 0.3811, 0.8934, 0.7451], ["O", 0.2149, 0.1354, 0.0251], ["Al", 0.3795, 0.0117, 0.6561], ["Al", 0.8455, 0.8611, 0.6465], ["O", 0.0037, 0.2842, 0.8647], ["Al", 0.5732, 0.5971, 0.0627], ["B", 0.9042, 0.65, 0.4085], ["O", 0.8318, 0.1065, 0.1823], ["N", 0.2309, 0.0693, 0.6019], ["O", 0.3319, 0.3282, 0.6867], ["B", 0.3512, 0.2511, 0.7675], ["O", 0.6325, 0.5528, 0.5748], ["B", 0.5823, 0.0283, 0.8004], ["N", 0.5648, 0.9145, 0.8528], ["O", 0.228, 0.7628, 0.341], ["N", 0.9926, 0.678, 0.3563], ["O", 0.4526, 0.5365, 0.6952], ["O", 0.814, 0.521, 0.0268], ["O", 0.4145, 0.9622, 0.5268], ["O", 0.1429, 0.3874, 0.7779], ["O", 0.4882, 0.2793, 0.2909], ["Al", 0.974, 0.7512, 0.2185], ["Al", 0.9345, 0.994, 0.2366], ["Al", 0.497, 0.608, 0.8235], ["O", 0.8029, 0.2618, 0.0104], ["Al", 0.1302, 0.9898, 0.0442], ["N", 0.1924, 0.5657, 0.6934], ["O", 0.2047, 0.0173, 0.3937], ["O", 0.3952, 0.5088, 0.3013], ["O", 0.4459, 0.273, 0.8382], ["O", 0.0313, 0.8988, 0.9468], ["N", 0.2863, 0.1454, 0.7826], ["O", 0.4868, 0.7655, 0.5483], ["O", 0.8173, 0.6219, 0.4544], ["Al", 0.7506, 0.5179, 0.8948], ["Al", 0.3169, 0.4792, 0.7323], ["O", 0.7902, 0.8451, 0.9666], ["B", 0.866, 0.9834, 0.4537], ["Al", 0.7623, 0.3289, 0.6852], ["B", 0.5556, 0.9694, 0.3372], ["Al", 0.3746, 0.9659, 0.1697], ["B", 0.9104, 0.4571, 0.6279]]}, "run_times": ["r²SCAN and HSE06 on the channel's crystal in our DFT code (8 atoms): 8 s on 16 vCPUs (Intel Xeon).", "melt, quench and vibrations of the glass with PET-MAD, 6 runs (130 atoms): 1,960 to 3,435 s each on 4 vCPUs (AMD EPYC).", "r²SCAN relaxation of the glass in our DFT code, 6 runs (130 atoms): 309 to 910 s each on 16 vCPUs (Intel Xeon).", "levels of the glass in our DFT code, once with HSE06 and twice with dielectric-dependent PBE0, 6 runs (130 atoms): 255 to 357 s each on 16 vCPUs (Intel Xeon).", "melt and quench of the insulator on the channel with PET-MAD, 10 runs (302 atoms): 657 to 2,088 s each on 16 vCPUs (AMD EPYC, Intel Xeon).", "r²SCAN relaxation of the stack in our DFT code, 10 runs (398 atoms): 173 to 529 s each on 16 vCPUs (Intel Xeon)."]}